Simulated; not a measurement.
{"formula": "ZnBeTe2", "space_group": "Cm", "property": "infrared spectrum", "method": {"name": "r²SCAN+rVV10, from the harmonic vibrations at Γ and the Born charges, with the response to a field in r²SCAN", "program": "dft", "known_error": "In our tests of r²SCAN on 200 measured infrared and Raman lines of 41 crystals, half of the frequencies were within 1.6% and nine in ten within 7%, soft ones worst, but no intensity was compared with a measurement."}, "notes": ["By symmetry, the optical modes are 14A′ + 7A″, seen in both Raman and infrared spectra.", "Only a few kinds of bond are examined in naming a mode's motion, so it may also stretch others.", "The lines are at their harmonic, transverse frequencies. Stability away from Γ wasn't calculated. Intensities are areas, averaged over directions and for a mole of the formula as it's written. A relative one has the largest as 100. Brackets give the direction of the field that is absorbed. Only the main shares of the kinetic energy are given.", "The values leave out spin–orbit coupling.", "The remaining notes are on the crystal's structure and ground state.", "The gap in r²SCAN+rVV10 is typically 20 to 30% too narrow, by our tests.", "With spin–orbit coupling a gap in r²SCAN+rVV10 is usually too narrow, so it needn't be nearer the real one than the gap without."], "values": {"infrared_active_lines": 21, "strongest_line_cm-1": 404, "its_intensity_km_per_mol": 286, "total_intensity_km_per_mol": 1035, "highest_polar_longitudinal_frequency_cm-1": 482, "lines": [{"frequency_cm-1": 47, "symmetry": "A″ (∥ b)", "relative_intensity": 0, "raman_active": true, "kinetic_energy": "Te 63%, Zn 36%"}, {"frequency_cm-1": 53, "symmetry": "A′ (⊥ b)", "relative_intensity": 0, "raman_active": true, "kinetic_energy": "Te 72%, Zn 27%"}, {"frequency_cm-1": 68, "symmetry": "A″ (∥ b)", "relative_intensity": 0, "raman_active": true, "kinetic_energy": "Te 78%, Zn 19%"}, {"frequency_cm-1": 72, "symmetry": "A′ (⊥ b)", "relative_intensity": 0, "raman_active": true, "kinetic_energy": "Te 72%, Zn 25%"}, {"frequency_cm-1": 73, "symmetry": "A′ (⊥ b)", "relative_intensity": 0, "raman_active": true, "kinetic_energy": "Te 77%, Zn 20%"}, {"frequency_cm-1": 76, "symmetry": "A″ (∥ b)", "relative_intensity": 0, "raman_active": true, "kinetic_energy": "Te 92%"}, {"frequency_cm-1": 143, "symmetry": "A′ (⊥ b)", "relative_intensity": 0, "raman_active": true, "kinetic_energy": "Te 92%"}, {"frequency_cm-1": 150, "symmetry": "A′ (⊥ b)", "relative_intensity": 0, "raman_active": true, "kinetic_energy": "Te 97%"}, {"frequency_cm-1": 154, "symmetry": "A′ (⊥ b)", "relative_intensity": 0, "raman_active": true, "kinetic_energy": "Te 96%"}, {"frequency_cm-1": 185, "symmetry": "A″ (∥ b)", "relative_intensity": 7, "raman_active": true, "kinetic_energy": "Zn 60%, Te 40%", "motion": "stretches Zn–Te"}, {"frequency_cm-1": 186, "symmetry": "A′ (⊥ b)", "relative_intensity": 10, "raman_active": true, "kinetic_energy": "Zn 69%, Te 31%", "motion": "stretches Zn–Te"}, {"frequency_cm-1": 188, "symmetry": "A′ (⊥ b)", "relative_intensity": 13, "raman_active": true, "kinetic_energy": "Zn 63%, Te 37%", "motion": "stretches Zn–Te"}, {"frequency_cm-1": 193, "symmetry": "A″ (∥ b)", "relative_intensity": 11, "raman_active": true, "kinetic_energy": "Zn 61%, Te 39%", "motion": "stretches Zn–Te"}, {"frequency_cm-1": 196, "symmetry": "A′ (⊥ b)", "relative_intensity": 11, "raman_active": true, "kinetic_energy": "Zn 70%, Te 30%", "motion": "stretches Zn–Te"}, {"frequency_cm-1": 201, "symmetry": "A′ (⊥ b)", "relative_intensity": 16, "raman_active": true, "kinetic_energy": "Zn 71%, Te 29%", "motion": "stretches Zn–Te"}, {"frequency_cm-1": 384, "symmetry": "A″ (∥ b)", "relative_intensity": 26, "raman_active": true, "kinetic_energy": "Be 95%", "motion": "stretches Be–Te"}, {"frequency_cm-1": 404, "symmetry": "A′ (⊥ b)", "relative_intensity": 100, "raman_active": true, "kinetic_energy": "Be 94%", "motion": "stretches Be–Te"}, {"frequency_cm-1": 414, "symmetry": "A″ (∥ b)", "relative_intensity": 77, "raman_active": true, "kinetic_energy": "Be 94%", "motion": "stretches Be–Te"}, {"frequency_cm-1": 429, "symmetry": "A′ (⊥ b)", "relative_intensity": 6, "raman_active": true, "kinetic_energy": "Be 97%", "motion": "stretches Be–Te"}, {"frequency_cm-1": 456, "symmetry": "A′ (⊥ b)", "relative_intensity": 39, "raman_active": true, "kinetic_energy": "Be 98%", "motion": "stretches Be–Te"}, {"frequency_cm-1": 470, "symmetry": "A′ (⊥ b)", "relative_intensity": 45, "raman_active": true, "kinetic_energy": "Be 98%", "motion": "stretches Be–Te"}]}, "structure": {"cell": {"a": 15.374, "b": 4.125, "c": 7.168, "beta": 117.48}, "sites": [["Zn", "2a", 0, 0, 0], ["Zn", "2a", 0.2434, 0, 0.9112], ["Be", "2a", 0.4943, 0, 0.4907], ["Be", "2a", 0.7498, 0, 0.418], ["Te", "2a", 0.0524, 0, 0.7021], ["Te", "2a", 0.3114, 0, 0.3216], ["Te", "2a", 0.568, 0, 0.2485], ["Te", "2a", 0.8093, 0, 0.7967]], "relaxed_in": "r²SCAN+rVV10", "starting_structure": "a calculated one from the Alexandria database"}, "ground_state": {"method": "r²SCAN+rVV10", "program": "dft", "energy_above_hull_meV_per_atom": 27, "magnetic_order": "none"}, "notes_on_the_results": {"notes": ["The Born charges, as means over directions and each element's atoms, are 1.86 for Zn, 1.52 for Be and −1.69 for Te."]}, "run_times": {"this_property": ["r²SCAN+rVV10 finite-difference Γ-point phonons with their ground state (8 atoms, 80 k-points): 50 s on 16 vCPUs (AMD EPYC).", "r²SCAN DFPT permittivity and Born charges with their ground state (8 atoms, 80 k-points, further k-points of its own for the field's response): 51 s on 16 vCPUs (Intel Xeon).", "Together these used 27 vCPU-minutes."]}}